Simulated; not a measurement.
{"material": "amorphous Si₅₃C₄₇ at 2.259 g/cm³", "family": "covalent amorphous films", "design": {"base": "C", "second": "Si", "second_percent": 53, "third": null, "third_percent": 0, "fourth": null, "fourth_percent": 0, "packing": 88}, "nominal_atomic_percent": {"C": 47.0, "Si": 53.0}, "method": "One cell of this glass, which learned potentials quenched from the melt and DFT then relaxed. One cell's values scatter about the glass's. Springs hindered gas molecules from forming while it was hot, and where there is Si they also hinder any O from bonding to C or H. The density is an input. So fast a quench leaves far more dangling bonds than a real film has, and the composition may really crystallise or unmix. VASP then calculated the cells in r²SCAN+rVV10 at one k-point, without spin. A cell counts as relaxed if no force is over 0.15 eV/Å. A learned potential proposes how the ions follow a strain or a field, and directions in which it slides are pinned. That can leave one cell's modulus a fifth too high. The moduli are Voigt's averages, an upper bound. Neighbours are counted within 0.4 Å of the sum of their covalent radii but not across four-membered rings, and their means are over the atoms other than hydrogen. The mean bond length averages each kind of bond's median, and leaves out bonds to hydrogen. The formation energy is from the elements' crystals and molecules, whose runs had their own cutoff and k-meshes, with no correction. The electrons' responses are plain r²SCAN's. The spectrum is of independent electrons on a finer mesh, with the empty bands raised by HSE06's shift. The index is at 633 nm, from ε∞ in a finite field, with that spectrum's dispersion. A defect's absorption can pull a cell's index below √ε∞.", "check_against_measurements": {"summary": "Against measurements on deposited films, at their measured densities, this method's mean error, and its root-mean-square error in a change, were: Young's modulus 15% high and 31% (9 cases, and 4 with no value); index 31% high and 76% (10 cases, and 7 with no value); dielectric constant κ 4% low and 23% (13 cases, and 1 with no value). Over amorphous materials of all sorts, they were 1% high and 2% for 50 bond lengths, and 1% high and 13% for 53 coordination numbers. The index did no better than predicting no change. No formation energy or thermal conductivity was compared.", "properties": {"Young's modulus": {"bar": "missed, with an error in a change of 31%, against a bar of 22% and 143% for predicting no change", "least_change_taken_as_resolved": "37%"}, "dielectric constant κ": {"bar": "missed, with an error in a change of 23%, against a bar of 15% and 40% for predicting no change", "least_change_taken_as_resolved": "27%"}, "mean bond length": {"bar": "missed, with an error in a change of 2.7% among films, against a bar of 2% and 22% for predicting no change", "least_change_taken_as_resolved": "4%"}, "mean coordination number": {"bar": "missed, with an error in a change of 13% (15% among films), against a bar of 10% and 69% for predicting no change", "least_change_taken_as_resolved": "17%"}}, "failed": {"refractive index": "an error in a change of 76%, against a bar of 3.5% and 18% for predicting no change"}}, "atoms_in_the_cell": {"C": 47, "Si": 53}, "density_g_per_cm3": 2.259, "youngs_modulus_gpa": 165.624, "mean_coordination": 3.76, "mean_bond_length_angstrom": 1.984, "formation_energy_ev_per_atom": 0.382, "pressure_gpa": -15.131, "bulk_modulus_gpa": 66.282, "shear_modulus_gpa": 76.428, "hse06_gap_between_levels_at_gamma_ev": 0.611, "failures": ["It gave no response to a field. Its ε∞ was very uneven or far too large, as a level in the gap can make it, and is left out."], "structure_from_the_learned_potential": {"cubic_cell_side_angstrom": 11.47, "positions_angstrom": {"C": [[2.09, 1.392, 5.575], [10.893, 6.778, 8.252], [6.206, 9.779, 0.651], [4.883, 6.897, 11.254], [5.094, 1.143, 11.306], [7.557, 7.353, 10.544], [5.061, 7.158, 8.201], [2.118, 7.83, 6.876], [10.688, 7.737, 0.031], [9.964, 3.556, 8.136], [3.655, 4.597, 6.77], [8.15, 7.188, 3.965], [8.345, 5.828, 6.791], [2.927, 10.836, 7.75], [0.503, 9.359, 8.88], [7.739, 10.43, 5.012], [2.407, 2.061, 0.768], [10.172, 8.443, 6.036], [9.296, 11.222, 7.619], [2.048, 6.954, 10.019], [3.77, 5.054, 2.098], [5.038, 8.096, 2.942], [2.093, 7.894, 1.516], [3.21, 6.606, 4.428], [3.373, 10.477, 1.075], [4.94, 9.182, 5.959], [0.137, 10.825, 1.376], [11.153, 6.735, 3.205], [9.029, 4.875, 0.154], [1.2, 4.146, 8.925], [0.196, 1.117, 8.411], [3.468, 9.865, 11.031], [3.589, 4.199, 10.428], [7.893, 8.807, 7.731], [5.143, 0.707, 6.167], [7.011, 4.811, 9.349], [0.817, 4.982, 0.661], [5.684, 5.987, 5.174], [10.795, 2.267, 11.093], [1.1, 3.699, 3.38], [4.355, 0.833, 3.289], [3.623, 3.738, 5.393], [9.543, 10.752, 10.305], [5.916, 10.552, 8.869], [5.101, 11.172, 3.445], [0.796, 4.936, 5.884], [3.354, 1.889, 8.642]], "Si": [[3.575, 2.264, 10.589], [0.566, 1.313, 0.833], [5.261, 10.662, 10.693], [1.845, 5.103, 10.46], [0.272, 8.219, 7.255], [7.942, 9.752, 1.547], [6.904, 1.901, 11.293], [9.197, 7.363, 7.323], [4.014, 1.692, 5.149], [0.214, 7.671, 9.795], [3.762, 0.873, 1.399], [11.006, 0.061, 3.16], [4.952, 9.829, 2.101], [9.203, 1.184, 10.484], [5.935, 8.851, 7.675], [10.113, 9.727, 0.376], [0.288, 5.303, 4.067], [3.374, 6.979, 2.596], [10.814, 10.852, 8.866], [3.09, 3.762, 8.498], [5.883, 10.795, 5.169], [2.302, 6.186, 5.967], [3.175, 7.886, 11.305], [8.863, 10.308, 3.607], [11.435, 2.762, 9.373], [8.049, 10.372, 8.836], [3.1, 7.657, 8.545], [11.393, 4.922, 7.673], [8.338, 4.624, 8.154], [4.794, 7.691, 4.758], [1.595, 11.144, 4.541], [8.811, 9.88, 6.381], [6.15, 6.488, 9.685], [1.779, 3.274, 5.099], [9.89, 7.935, 4.123], [9.818, 1.558, 8.027], [0.399, 6.843, 1.425], [6.415, 7.874, 0.366], [11.151, 2.552, 2.661], [4.592, 0.374, 7.863], [2.991, 9.6, 6.295], [4.253, 5.042, 4.123], [5.081, 5.762, 6.922], [2.467, 9.802, 9.235], [1.809, 9.906, 1.964], [7.515, 6.18, 5.261], [1.956, 0.974, 7.567], [6.999, 7.768, 2.671], [9.069, 6.633, 11.236], [7.243, 4.252, 11.138], [4.772, 5.085, 0.316], [10.541, 3.891, 0.667], [2.103, 3.949, 1.748]]}}, "structure_relaxed_by_dft": {"cubic_cell_side_angstrom": 11.47, "positions_angstrom": {"C": [[2.082, 1.406, 5.61], [10.899, 6.769, 8.249], [6.194, 9.784, 0.65], [4.862, 6.925, 11.263], [5.082, 1.142, 11.293], [7.55, 7.328, 10.575], [5.051, 7.163, 8.215], [2.128, 7.826, 6.872], [10.692, 7.732, 0.026], [9.958, 3.545, 8.124], [3.643, 4.606, 6.787], [8.133, 7.191, 3.979], [8.339, 5.837, 6.794], [2.948, 10.836, 7.753], [0.513, 9.357, 8.874], [7.753, 10.417, 5.021], [2.405, 2.081, 0.774], [10.198, 8.46, 6.032], [9.309, 11.218, 7.615], [2.041, 6.948, 10.021], [3.766, 5.074, 2.102], [5.048, 8.1, 2.944], [2.083, 7.888, 1.513], [3.219, 6.627, 4.431], [3.366, 10.479, 1.069], [4.957, 9.191, 5.964], [0.126, 10.798, 1.351], [11.152, 6.732, 3.22], [9.03, 4.879, 0.162], [1.194, 4.142, 8.926], [0.213, 1.108, 8.395], [3.464, 9.853, 11.023], [3.574, 4.213, 10.445], [7.9, 8.795, 7.734], [5.189, 0.748, 6.178], [6.977, 4.79, 9.326], [0.807, 4.974, 0.668], [5.681, 5.969, 5.175], [10.788, 2.25, 11.081], [1.097, 3.694, 3.378], [4.348, 0.856, 3.303], [3.629, 3.739, 5.388], [9.544, 10.743, 10.295], [5.93, 10.552, 8.869], [5.087, 11.17, 3.462], [0.816, 4.92, 5.891], [3.363, 1.895, 8.66]], "Si": [[3.551, 2.281, 10.6], [0.574, 1.352, 0.841], [5.252, 10.66, 10.687], [1.827, 5.095, 10.468], [0.283, 8.208, 7.25], [7.949, 9.731, 1.498], [6.869, 1.925, 11.235], [9.22, 7.368, 7.326], [4.037, 1.718, 5.17], [0.21, 7.664, 9.794], [3.753, 0.886, 1.421], [11.0, 0.071, 3.133], [4.944, 9.843, 2.107], [9.212, 1.179, 10.461], [5.941, 8.856, 7.685], [10.114, 9.715, 0.361], [0.288, 5.294, 4.085], [3.378, 6.98, 2.605], [10.826, 10.859, 8.864], [3.088, 3.772, 8.504], [5.879, 10.801, 5.19], [2.324, 6.167, 5.971], [3.16, 7.888, 11.302], [8.828, 10.267, 3.583], [11.429, 2.748, 9.359], [8.048, 10.362, 8.833], [3.093, 7.645, 8.548], [11.399, 4.924, 7.671], [8.323, 4.61, 8.146], [4.808, 7.697, 4.767], [1.63, 11.188, 4.598], [8.826, 9.862, 6.391], [6.149, 6.483, 9.686], [1.778, 3.282, 5.103], [9.887, 7.923, 4.128], [9.854, 1.544, 7.939], [0.394, 6.824, 1.416], [6.388, 7.886, 0.356], [11.102, 2.565, 2.686], [4.609, 0.377, 7.862], [3.015, 9.58, 6.313], [4.26, 5.046, 4.129], [5.106, 5.747, 6.943], [2.458, 9.804, 9.228], [1.783, 9.863, 1.873], [7.5, 6.155, 5.26], [1.977, 0.987, 7.584], [7.008, 7.772, 2.672], [9.095, 6.631, 11.215], [7.22, 4.299, 11.158], [4.765, 5.106, 0.331], [10.54, 3.88, 0.663], [2.097, 3.961, 1.761]]}}, "run_times": ["melt and quenches on learned NEPs in LAMMPS, and an anneal on PET-MAD-S 1.6, 6 runs (100 atoms): 2,216 to 4,347 s each on 4 vCPUs (AMD EPYC, Intel Xeon).", "r²SCAN+rVV10 relaxation in VASP, 5 runs (100 atoms): 418 to 1,612 s each on 16 vCPUs (AMD EPYC, Intel Xeon).", "r²SCAN response to a field in VASP, with no result, 2 runs: 42 to 52 s each on 16 vCPUs (Intel Xeon).", "r²SCAN+rVV10 elastic constants in VASP, 5 runs (100 atoms): 700 to 1,112 s each on 16 vCPUs (AMD EPYC, Intel Xeon).", "HSE06 levels in VASP, 3 runs (100 atoms): 110 to 172 s each on 16 vCPUs (AMD EPYC).", "r²SCAN optical spectrum in VASP, 3 runs (100 atoms): 472 to 583 s each on 16 vCPUs (AMD EPYC).", "r²SCAN response to a field in VASP (100 atoms): 1,251 s on 16 vCPUs (Intel Xeon).", "r²SCAN response to a field in VASP (again, by damped steps, as the Born charges had missed their sum rule) (100 atoms): 10,129 s on 16 vCPUs (AMD EPYC).", "r²SCAN+rVV10 force constants in VASP (100 atoms): 728 s on 16 vCPUs (AMD EPYC)."]}